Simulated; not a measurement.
{"formula": "LiSrUBr6", "space_group": "P-31c", "property": "magnetic ordering temperature, exchange couplings and magnons", "method": {"name": "r²SCAN+U (U = 1 eV on uranium) fit to collinear orders' energies, with a classical Monte Carlo", "program": "The DFT code and UppASD 6.0.2", "known_error": "Our tests had too few crystals with such spins to give its error."}, "notes": ["These values belong to the calculated collinear order, which may well not be the real one, and another order would have others.", "The couplings are from the energies of collinear orders, with the relaxed crystal held. 9 runs were made, in cells of up to 36 atoms. The k-meshes have 8 to 32 points.", "The remaining notes are on the crystal's structure and ground state.", "The ground state's moments on uranium are the spins alone, without the orbital moments that spin–orbit coupling brings. The real moments on uranium, and their order, may be quite different, or they may vanish.", "In our tests on UO₂, CeO₂ and CeF₃, the gap in r²SCAN+U was about 1 to 3 eV too narrow (against the measured gaps in Chen and Kaltsoyannis, J. Phys. Chem. C 126, 11426, 2022; Lukens et al., Chemical Science, 2023; and Itoh et al., Journal of Luminescence, 2009).", "With spin–orbit coupling a gap in r²SCAN+U is usually too narrow, so it needn't be nearer the real one than the gap without.", "r²SCAN+U can choose the wrong magnetic order, or give one to a crystal that really has none."], "caution": "Some of these results are doubtful; see the notes after them.", "structure": {"cell": {"a": 7.22, "c": 13.425}, "sites": [["Li", "2c", "1/3", "2/3", 0.25], ["Sr", "2b", 0, 0, 0], ["U", "2d", "2/3", "1/3", 0.25], ["Br", "12i", 0.0159, 0.3582, 0.1294]], "relaxed_in": "r²SCAN+U (U = 1 eV on uranium)", "starting_structure": "a calculated one from the Alexandria database"}, "values": {"curie_temperature_K": null}, "ground_state": {"method": "r²SCAN+U", "program": "dft", "energy_above_hull_meV_per_atom": 35, "magnetic_order": "ferromagnetic", "kind_of_order_is_decided_in_this_method": false}, "notes_on_the_results": {"notes": ["The fit is too poor for any of the figures below to be given as a value. Such a misfit comes from couplings of more than two spins, from orbitals that are filled differently in different orders, or from longer couplings than could be fitted.", "They are fitted to E = −Σ J e·e over pairs of unit vectors, so a positive J favours parallel spins. There are 2 couplings, out to 7.9 Å, which take in those of longer bonds. The fit misses the energies by 0.00 meV per spin, where those energies span 0.06 meV per spin. The spins are U 3.0 μB, by the orders' net moments. Spin–orbit coupling is left out, and the functional describes the f moments of U badly, so what follows may be far from the truth.", "No coupling reaches 0.01 meV, so its spins are as good as free, and there are no values.", "The remaining notes are on the crystal's structure and ground state.", "The magnetic order is undecided, since the lowest states are too close to rank with confidence. The spins lie 7.2 Å or more apart and hardly couple, so they would be paramagnetic at all but the lowest temperatures.", "The gap depends on the order: in r²SCAN+U and on the same k-points, another state, with opposed spins and no net moment, has a gap that is 0.07 eV wider."]}, "run_times": {"this_property": ["r²SCAN+U single point, 2 runs (18 atoms, 32 k-points, spin-polarised): 70 to 82 s each on 4 vCPUs (Intel Xeon).", "r²SCAN+U single point, 7 runs (36 atoms, spin-polarised): from 20 s (8 k-points) to 1.9 min (12 k-points) on 16 vCPUs, summing to 6.4 min.", "Together these used 1.9 vCPU-hours."]}}